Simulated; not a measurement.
{"formula": "KBiMgBr6", "space_group": "P312", "property": "relaxed structure and formation energy", "method": {"name": "r²SCAN+rVV10", "program": "dft"}, "notes": ["A learned potential took the relaxation's first steps, and DFT finished it. No distortion of lower symmetry was looked for, except any that an order of spins or orbitals brings, so the crystal may be unstable against one.", "The values with spin–orbit coupling rest on a further run, with no atom moved. All the others leave it out. In our tests on four compounds of Pb, formation energies lay 0.12 eV per atom below measured enthalpies on average without the coupling, and 0.03 below with it.", "The hull is built from a list of measured and predicted phases of these elements, in the same method. Most of those were relaxed by a learned potential and then loosely by DFT, which in a few left the potential's cell as it was.", "Without spin–orbit coupling, which lowers free atoms of Tl, Pb, Bi and Po, the cohesive energy is too high.", "Our list of phases has no other structure of this formula, so none was compared.", "Without spin–orbit coupling, the gap in r²SCAN+rVV10 of a compound of Pb, Bi or Po can be far wider than the real one, as it is in PbTe and Bi₂Te₃.", "With spin–orbit coupling a gap in r²SCAN+rVV10 is usually too narrow, so it needn't be nearer the real one than the gap without."], "structure": {"cell": {"a": 7.152, "c": 6.896}, "sites": [["K", "1a", 0, 0, 0], ["Bi", "1d", "1/3", "2/3", 0.5], ["Mg", "1f", "2/3", "1/3", 0.5], ["Br", "6l", 0.3781, 0.02, 0.2693]], "relaxed_in": "r²SCAN+rVV10", "before_relaxation": {"source": "a calculated one from the Alexandria database", "space_group": "P312", "cell": {"a": 7.255, "c": 7.316}, "sites": [["K", "1a", 0, 0, 0], ["Bi", "1d", "1/3", "2/3", 0.5], ["Mg", "1f", "2/3", "1/3", 0.5], ["Br", "6l", 0.3793, 0.0192, 0.2809]]}}, "values": {"formation_energy_eV_per_atom": -1.373, "energy_above_hull_meV_per_atom": 21, "cohesive_energy_eV_per_atom": 2.95, "band_gap_eV": 3.83, "gap_is_direct": true, "least_direct_gap_eV": 3.83, "density_g_per_cm3": 4.09, "volume_Å3_per_atom": 33.94, "magnetic_order": "none", "formation_energy_with_spin_orbit_eV_per_atom": -1.329, "band_gap_with_spin_orbit_eV": 2.66, "least_direct_gap_with_spin_orbit_eV": 2.66, "dimensions_of_bonding": 3, "is_polar": false, "nearest_neighbours_Å": {"Mg–Br": 2.68, "Bi–Br": 2.87, "K–Br": 3.22}, "neighbours": {"K": "6 Br at 3.22 Å [KBr₆ octahedron, angles 87 to 93°]", "Bi": "6 Br at 2.87 Å [BiBr₆ octahedron, angles 80 to 96°]", "Mg": "6 Br at 2.68 Å [MgBr₆ octahedron, angles 87 to 96°]", "Br": "1 Mg at 2.68 Å, 1 Bi at 2.87 Å and 1 K at 3.22 Å"}, "lowest_mixture_of_other_formulas": [{"formula": "K2BiBr5", "space_group": "Pnma", "share_of_atoms": 0.444, "formation_energy_eV_per_atom": -1.449, "structure_is_by_analogy": true}, {"formula": "MgBr2", "space_group": "P-3m1", "share_of_atoms": 0.333, "formation_energy_eV_per_atom": -1.71, "structure_is_from": "the Materials Project"}, {"formula": "BiBr3", "space_group": "C2/m", "share_of_atoms": 0.222, "formation_energy_eV_per_atom": -0.814, "structure_is_from": "the Materials Project"}], "energy_above_that_mixture_meV_per_atom": 21}, "notes_on_the_results": {"notes": ["Through its 6 Br, Bi shares edges with 3 Mg. Through its 6 Br, Mg shares edges with 3 Bi. That count leaves out K.", "The formation energy is relative to bcc K, rhombohedral Bi, hcp Mg and solid Br₂.", "No moments survive from a start with parallel spins.", "The band gap is direct, at a point near k = (0.67, −0.33, 0.22). Here k is in the reciprocal axes of the conventional cell."], "on_the_method": {"known_error": "On compounds with a large volume per atom in our tests, it missed measured formation enthalpies by 0.06 eV per atom and volumes by 1.7% on average. Its competing phases and elements may have used any of our builds. Put on one zero, their energies agreed within 0.13 meV per atom in nine of ten, but about one magnetic run in fifty ended in another state."}}, "run_times": {"relaxation_and_ground_state": ["The learned potential PET-MAD, first guess at the structure, which DFT may not use (9 atoms): 9 s on 4 vCPUs (AMD EPYC).", "r²SCAN+rVV10 single point, 3 runs (9 atoms): from 8 s (3×3×3 k-mesh) to 24 s (4×4×4 k-mesh, spin-polarised) on 4 vCPUs (Intel Xeon), summing to 51 s.", "r²SCAN+rVV10 relaxation (9 atoms, 4×4×4 k-mesh, 7 steps): 30 s on 4 vCPUs (Intel Xeon).", "r²SCAN+rVV10 single point with band energies, 2 runs (9 atoms, 4×4×4 k-mesh): 22 s (bands at 36 k-points) and 24 s (bands at 29 k-points) on 4 vCPUs (Intel Xeon).", "r²SCAN+rVV10+SOC single point with band energies, 2 runs (9 atoms, 3×3×3 k-mesh): 7 s (with a search for the band edges over many further k-points) and 9 s (bands at 12 k-points) on 16 vCPUs (Intel Xeon).", "Together these used 13 vCPU-minutes."]}}